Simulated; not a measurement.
{"formula": "CuCo2F6", "space_group": "P4_2/mnm", "property": "orbital make-up of the electronic states", "method": {"name": "r²SCAN+U (U = 2.3 eV on Co), with Löwdin's projections of the states", "program": "our DFT code", "known_error": "In our tests on eleven compounds of Cr to Ni, VASP's U, which acts on other orbitals than our DFT code's, gave the d states 1 to 9 points more of the valence edge, in one made the lowest empty state another band's, and moved the d states' centre up by up to 0.4 eV and the anion's p down by up to 0.6 in the five where those were compared, while another choice of orbitals often changes a share by 10 to 60% of itself."}, "notes": ["Our DFT code projects the states on free atoms' orbitals, made orthogonal by Löwdin's method, and our own script averages over energy, so counts and shares are approximate.", "A shell's centre is the mean energy of the middle 80% of its filled states, over all its element's atoms, and its marks are the means around their 10% and 90% points. Its count includes its share of the bonds, so a formally empty shell has one too.", "What a shell has below the lowest energy that is counted, as in the 2s bands of N, O and F, is left out, so its count can be short.", "Energies are from the valence-band top, and states are counted down to −12 eV. A shell may have gaps between its marks, so its centre is a mean and needn't be a level. Weight in a distant band can pull a mark far out, and the centre too.", "The U lowers the filled states of the shell that it acts on and raises the empty ones, so these figures depend on its size.", "The shares of the highest filled and the lowest empty state are means over any states that are degenerate with them. Those within 0.3 eV can differ, since a flatter band nearby can outweigh that state.", "The rest of the states lies in shells that aren't named, such as most elements' outer s, or in no orbital, as between the atoms. Most metals' empty p shells aren't projected on, so their neighbours' counts and shares take in part of that weight.", "The remaining notes are on the crystal's structure and ground state.", "r²SCAN+U can choose the wrong magnetic order, or give one to a crystal that really has none."], "caution": "The crystal's structure or ground state is in some doubt; see the notes after the results.", "structure": {"cell": {"a": 4.616, "c": 9.682}, "sites": [["Cu", "2a", 0, 0, 0], ["Co", "4e", 0, 0, 0.3332], ["F", "4f", 0.2948, 0.2948, 0], ["F", "8j", 0.3031, 0.3031, 0.3315]], "relaxed_in": "r²SCAN+U (U = 2.3 eV on Co)", "starting_structure": "a calculated one from the Alexandria database"}, "values": {"filled_shells": {"Cu 3d": {"electrons_per_atom": 9.1, "centre_eV": -2.15, "lower_mark_eV": -5.3, "upper_mark_eV": -0.5}, "Co 3d": {"electrons_per_atom": 7.1, "centre_eV": -2.59, "lower_mark_eV": -5.9, "upper_mark_eV": -0.6}, "F 2p": {"electrons_per_atom": 5.7, "centre_eV": -4.63, "lower_mark_eV": -6.4, "upper_mark_eV": -2.3}}, "shares_within_0.3_eV_of_the_valence_band_top_percent": {"Cu 3d": 61, "F 2p": 23, "Co 3d": 15, "the rest": 2}, "shares_within_0.3_eV_of_the_conduction_band_bottom_percent": {"Cu 3d": 76, "F 2p": 19, "Co 3d": 2, "the rest": 3}, "shares_of_the_highest_filled_state_percent": {"Cu 3d": 64, "F 2p": 26, "Co 3d": 9, "the rest": 2}, "shares_of_the_lowest_empty_state_percent": {"Cu 3d": 79, "F 2p": 15, "Co 3d": 2, "the rest": 5}}, "ground_state": {"method": "r²SCAN+U", "program": "our DFT code", "energy_above_hull_meV_per_atom": 15, "magnetic_order": "antiferromagnetic"}, "notes_on_the_results": {"notes": ["The remaining notes are on the crystal's structure and ground state.", "The electrons with a U may settle in several states, and this is the lowest that a search found in this cell.", "The crystal has moments on Cu, which has no U, and in our tests on such compounds the gap in r²SCAN+U was typically a third of HSE06's."]}, "run_times": {"this_property": ["Our DFT code, r²SCAN+U single point with density of states (18 atoms, 147 k-points, 864-point k-mesh for the density of states, spin-polarised): 51 s on 16 vCPUs (AMD EPYC)."]}}